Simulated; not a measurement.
{"formula": "Cs2LaCuCl6", "space_group": "Fm-3m", "property": "spin–orbit splittings at the band edges", "method": {"name": "r²SCAN with spin–orbit coupling", "program": "dft", "known_error": "In our tests on 11 semiconductors with no atom heavier than tellurium, r²SCAN's split-off energies were typically 5% under the measured ones (in Carrier and Wei, arXiv:cond-mat/0403409), while its gaps are usually too narrow, and its spin splittings have had only one test against measurement (Sakano et al., arXiv:1205.3005)."}, "notes": ["The bands, and so the gap, were made self-consistent with spin–orbit coupling, with no atom moved.", "The crystal has an inversion, which with time reversal keeps every level twofold, so no band's spins are split.", "The remaining notes are on the crystal's structure and ground state.", "r²SCAN binds monovalent Cu in halides too weakly against divalent Cu and the metal, by 0.3 to 0.5 eV for each Cu atom in our tests against measurement. So it makes the real CuCl, CuBr and CuI unstable, and halides with less Cu too stable.", "r²SCAN+rVV10 puts Cu's and Ag's filled d levels too high, so such a compound's gap is typically 1 to 2 eV too narrow, and can close."], "values": {"r²SCAN_gap_without_the_coupling_eV": 2.48, "r²SCAN_gap_with_the_coupling_eV": 2.4, "valence_top_at": "L", "conduction_bottom_at": "Γ", "valence_spin_splitting_meV": 0, "valence_spin_splitting_coefficient_α_eV_Å": 0, "conduction_spin_splitting_meV": 0, "conduction_spin_splitting_coefficient_α_eV_Å": 0}, "structure": {"cell": {"a": 10.554}, "sites": [["Cs", "8c", 0.25, 0.25, 0.25], ["La", "4a", 0, 0, 0], ["Cu", "4b", 0.5, 0.5, 0.5], ["Cl", "24e", 0.2618, 0, 0]], "relaxed_in": "r²SCAN+rVV10", "starting_structure": "a calculated one from the Alexandria database"}, "ground_state": {"method": "r²SCAN+rVV10", "program": "dft", "energy_above_hull_meV_per_atom": 52, "magnetic_order": "none"}, "notes_on_the_results": {"notes": ["Without the coupling, neither edge is a threefold level that lies clear of the other bands, so no split-off energy is given."]}, "run_times": {"this_property": ["r²SCAN single point, 2 runs (10 atoms): 9 s (3×3×3 k-mesh) and 11 s (5×5×5 k-mesh) on 4 vCPUs (Intel Xeon).", "r²SCAN single point with band energies, 2 runs (10 atoms, 3×3×3 k-mesh): 8 s (bands at 5 k-points) and 13 s (bands at 21 k-points) on 4 vCPUs (Intel Xeon).", "r²SCAN+SOC single point with band energies (10 atoms, 3×3×3 k-mesh, with a search for the band edges over many further k-points): 7 s on 16 vCPUs (Intel Xeon).", "Together these used 4.6 vCPU-minutes."]}}